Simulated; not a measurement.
{"material": "amorphous SiO₂/largely crystalline HfO₂ with an oxide layer of Po, at 10.9×10¹⁴ cations/cm²", "family": "thinner and thicker dipole layers between amorphous silica and largely crystalline hafnia", "design": {"dopant": "Po", "codopant": null, "share": 50, "cations": 12}, "added_cations_1e14_per_cm2": {"Po": 10.88}, "method": "Learned potentials made this structure. NEP89 quenched the two films, and PET-MAD relaxed them, and then, with every mass set to 25 u, melted the middle of the stack at 5000 K, held it at 3200 K for 4.5 ps, cooled it to 1400 K in 9 ps and then to 100 K, and relaxed it. r²SCAN in our DFT code at 500 eV (PAW, Γ point, dipole correction) then relaxed it for up to 12 steps, towards 0.12 eV/Å. Atoms tagged 0 stayed where the potentials put them, and those tagged 2 moved as one body. The undoped stacks' and crystalline oxides' values were calculated beforehand in our DFT code, with the same PAW files. A threshold shift is the vacuum step of a blank, which is the same stack with a layer of HfO₂, less this stack's. The blank's layer has as many cations as this one. What HSE06 adds to the blank is taken from a blank with eight. No cell was tested for whether bonds still join the silica to the hafnia.", "check_against_measurements": {"summary": "At these doses this method failed its check, on La, Al and Y. With 4 cations their shifts from the blank were 0.165 V off (root mean square), where predicting no shift gives 0.166, and with 12 they were 0.37 V off, against 0.29. From the stack with no layer, which wasn't the check's zero, they were 0.05 and 0.20 V off. At both doses the three came out in the measured order, and differences between them were 0.04 and 0.31 V off, against 0.26 and 0.47 for predicting none. The measured values were interpolated or scaled from other doses. The other elements, and the gap, thickness and energy, are unchecked.", "properties": {}}, "limits": "There is no silicon channel, gate metal or fixed charge, and the layer was put at the interface by hand. The potentials have no explicit long-range electrostatics. PET-MAD's energies favour large dipoles more than r²SCAN's do, so it probably exaggerates differences between layers. The slab's free faces can set its gap. The melt's height is fixed by an assumed volume for each oxide, which the added thickness mostly repeats.", "zero_of_the_shifts": "The blank only adds HfO₂ to HfO₂, which should shift nothing, yet its vacuum step lies 0.41 ± 0.05 V from that of the stack with no layer, for an unknown cause. So the zero of these shifts is unsure by about that much, and those from the blank were mostly more negative than the measured ones.", "cells": 125, "threshold_shift_V": {"mean": -0.994, "standard_error": 0.062}, "added_thickness_angstrom": {"mean": 4.678, "standard_error": 0.025}, "slab_gap_r2SCAN_plus_HSE06_opening_eV": {"mean": 3.37, "standard_error": 0.062}, "energy_per_cation_from_crystalline_oxide_eV": {"mean": -0.0, "standard_error": 0.024}, "single_cells_shifts_V": [-0.99, -0.79, -1.56, -0.03, -1.12, -0.36, -1.88, -2.08, -1.29, -0.13, -1.89, -0.91, -1.85, -0.87, -1.36, -0.41, -1.73, -1.13, -0.91, -2.86, -1.37, -0.26, 0.18, -0.8, -2.37, -0.42, -1.59, -1.09, -1.15, -1.31, -1.53, -1.1, -1.57, -0.32, -1.61, -1.36, -0.93, -1.48, 0.5, -1.09, -1.16, -2.12, -0.65, -1.27, -1.16, -1.32, 0.21, -1.27, -0.42, -1.71, -0.62, -0.77, -0.82, 0.21, -0.17, -0.93, -0.25, -1.22, -1.67, -1.57, -0.63, -1.46, -1.75, -1.35, -1.91, -1.28, -0.29, -0.38, -0.68, -0.17, -0.9, -1.1, -0.99, -1.19, -0.47, -1.03, -0.65, -0.88, 0.08, -0.96, -0.24, 0.58, -1.17, -0.52, 0.34, 0.08, -0.31, -0.43, -0.77, -0.14, -2.14, -2.68, -1.49, -1.65, -1.95, -1.27, -1.67, -1.14, -0.45, -1.6, -0.28, -0.81, -1.14, -1.36, -0.88, 0.86, -1.07, 0.3, -0.98, -1.15, -1.98, -0.86, 0.15, -1.87, -1.33, -1.65, -0.79, -1.63, -1.0, -0.98, -2.04, -0.5, -1.45, -0.43, -1.21], "report": "Means over 125 cells, each ± its standard error. Learned potentials melted, quenched and relaxed them, and r²SCAN relaxed their middles further.\nLeft out: 3 because an atom of the melt reached an outer face.\nThreshold shift from the blank: −0.99 ± 0.06 V. Single cells scatter by 0.69 V, with quartiles of −1.46, −1.07 and −0.47 V.\nThat is a dipole of −0.24 ± 0.02 D for each added cation, counted positive where the hafnia's side is positive.\nFrom the stack with no layer, the shift would be −0.58 ± 0.06 V. At this dose that zero came nearer the measurements, on the three elements that were compared.\nFormal ionic charges on the same atoms, with no electronic screening, would give −10.09 ± 0.97 V from the blank.\nIn 4 of the cells, HSE06 at fixed atoms moves the shift by −0.10 ± 0.01 V. That isn't included.\nNo measured shift was compared for Po.\nPo: effective coordination number 4.0, with Po–O bonds of 2.11 Å. Of its oxygens, 33% also bind Si and 49% Hf. Its depths have a standard deviation of 2.6 Å.\nAgainst the stack with no layer, Si–O–Si bridges change by −3.2 ± 0.2 a cell, and oxygens on just one Si by +6.7 ± 0.4. Against the blank, whose HfO₂ itself opens about two bridges, they change by −0.9 ± 0.2 and +2.0 ± 0.4.\nCells with an O–O bond: 24.\nThickness added to the stack with no layer: +4.68 ± 0.02 Å. The melt was held 4.61 Å taller, by an assumed 42.4 Å³ for each added cation with its oxygen, so this thickness mostly repeats an input.\nGap of the whole slab: 3.37 ± 0.06 eV, against 5.09 in the blank. It is r²SCAN's mean of 2.44 eV, plus the 0.93 eV that HSE06 adds in 4 of the cells.\nIn r²SCAN the highest filled state lies 83% on O, 13% on Po, with 39% in the two unmelted outer layers. In r²SCAN the lowest empty state lies 48% on Po, 48% on O, with 1% in the two unmelted outer layers. A state's shares are as our DFT code divides it among the atoms, and another division would give other shares.\nEnergy to take in a cation from PoO₂ (space group 225, relaxed in r²SCAN in VASP): −0.00 ± 0.02 eV. It includes what the fast quench leaves in the glass.\nThe blank's layer has as many cations as this one. What HSE06 adds to the blank is taken from a blank with eight. No cell was tested for whether bonds still join the silica to the hafnia.\nr²SCAN's root mean square force on the melted atoms was 0.50 eV/Å before it relaxed them. The largest force left in a cell has a median of 0.38 eV/Å, and is at most 4.64.", "run_times": ["melt and quench of 2 cells with the learned potential PET-MAD, 64 runs (180 atoms): 2,282 to 5,614 s each on 4 vCPUs (AMD EPYC, Intel Xeon).", "r²SCAN relaxation in our DFT code, 125 runs (180 atoms): 620 to 2,383 s each on 16 vCPUs (AMD EPYC, Intel Xeon).", "HSE06 single point in our DFT code, 4 runs (180 atoms): 995 to 1,113 s each on 16 vCPUs (AMD EPYC)."]}